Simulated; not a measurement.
{"material": "Mo(110) on LaAlO₃(10−14) (rhombohedral perovskite structure)", "family": "metal films on oxides and halides", "design": {"metal": "Mo(110)", "substrate": "LaAlO3(10-14)"}, "interface": "Mo(110) on LaAlO₃(10−14) (rhombohedral perovskite structure)", "metal_structure": "bcc", "model": "A clean film on a clean face, at 0 K. It is strained to a common cell with at least six of its atoms to a layer, and never to a smaller one or a multiple of that, even where the two lattices match, so it usually meets the face at many different sites. The work of adhesion is the work to part them, or twice the metal's surface energy if that is less. The contact angle follows from it by the Young–Dupré equation.", "method": "r²SCAN+rVV10 with PAW at 450 eV, in the DFT code. The learned potential PET-MAD searched for the face's reconstruction and the film's placing, and DFT relaxed the lowest that it found, with the ceramic's lower half held and the film's outer layers rigid. There is no dipole correction. Each material's crystal and surface energy, and an insulator's band edges, were calculated once beforehand, and aren't among this design's timed runs.", "check_against_measurements": {"summary": "The work of adhesion was compared with published wetting, mostly read at second hand (Harding 1970, Ogino 1973, Li 1992, Gladkikh 2015, and others). Nearly all is of liquid drops, whose works were divided by 0.78, the median ratio of the liquids' measured tensions to the calculated surface energies. On 46 pairs, changes were 0.73 J/m² off, against 0.84 for predicting none, but changes of substrate alone were no better than predicting none, and Fe, Co and Ni on silica came out about 1 J/m² too low. So the least change is supported only for a change of metal. A single contact angle, fitted to all pairs, does better, at 0.60. Pairs that reacted in the laboratory were left out, though some are allowed here, such as Ti on MgO. The angle was not scored, and the height and the barrier are unchecked. Three pairs that were found later, on Y₂O₃ and BaTiO₃, were missed by 0.4 to 0.6 J/m², and leave those figures nearly as they are. Only 16 of the listed crystals were compared, so the rest are unchecked, as are films of Sb, Bi and compounds.", "properties": {"work of adhesion": {"bar": "missed, with an error in a change of 0.73 J/m² where at most 0.45 was allowed, and 73% of signs right where 80% were needed", "least_change_taken_as_resolved": "0.8 J/m²"}}, "failed": {"a work of adhesion's change between two substrates": "an error in a change of 0.68 J/m², against a bar of 0.45 and 0.60 for predicting no change"}}, "work_of_adhesion_J_per_m2": 1.89, "work_to_part_J_per_m2": 1.89, "work_to_part_before_sides_relax_J_per_m2": 2.58, "work_to_part_by_PET_MAD_J_per_m2": 1.34, "contact_angle_degrees": 116, "metal_surface_energy_J_per_m2": 3.37, "ceramic_surface_energy_mean_of_both_faces_J_per_m2": 1.85, "first_layer_above_highest_ceramic_atom_angstrom": 1.66, "first_layer_to_nearest_ceramic_atom": {"Mo–O": {"least_angstrom": 2.13, "mean_angstrom": 2.35}, "Mo–La": {"least_angstrom": 3.24, "mean_angstrom": 3.48}, "Mo–Al": {"least_angstrom": 3.01, "mean_angstrom": 3.51}}, "in_the_top_angstrom_of_a_cell_of_the_bare_face": "4 O and 2 La", "area_angstrom2": 40.5, "film_principal_strains": [-0.0168, -0.0177], "angle_as_laid_between_film_shortest_in_plane_bond_and_face_shortest_repeat_degrees": 0.0, "k_mesh": [5, 4, 1], "electron_barrier_with_HSE06_edges_eV": 1.28, "ceramic_HSE06_gap_on_its_mesh_eV": 5.29, "barrier_range_over_the_middle_atoms_eV": 0.26, "barrier_definition": "The bulk's HSE06 conduction edge, lined up on the electrostatic potential at the slab's middle atoms, less the slab's r²SCAN+rVV10 Fermi level. The range is the span of those atoms' line-ups. That span is between single sites of a thin, relaxed slab, and isn't the mean's error. In 173 test designs the innermost atoms alone moved the mean by at most about 0.25 eV.", "bulk_HSE06_and_r2SCAN_edges_seconds_on_16_CPUs": 36, "crystals": ["LaAlO₃ is indexed in R-3c, with a = 5.353 Å, c = 13.077 Å, as DFT relaxed it. It started from the Crystallography Open Database's entry 1521190, which PET-MAD relaxed first."], "structure_relaxed_by_PET_MAD": {"cell_angstrom": [[-3.093, 4.37, 0.0], [-6.174, -4.37, 0.0], [0.0, 0.0, 29.628]], "elements": ["O", "O", "La", "Al", "Al", "La", "O", "O", "O", "O", "O", "O", "La", "La", "Al", "Al", "O", "O", "O", "O", "O", "O", "La", "La", "Al", "Al", "O", "O", "O", "O", "O", "O", "La", "Al", "La", "Al", "O", "O", "O", "O", "Mo", "Mo", "Mo", "Mo", "Mo", "Mo", "Mo", "Mo", "Mo", "Mo", "Mo", "Mo", "Mo", "Mo", "Mo", "Mo", "Mo", "Mo", "Mo", "Mo", "Mo", "Mo", "Mo", "Mo"], "positions_angstrom": [[-5.192, 0.827, 5.5], [-7.125, -2.988, 5.5], [-6.18, -1.087, 6.442], [-6.291, -4.184, 6.59], [-6.043, 2.012, 6.59], [-3.085, 1.086, 6.442], [-7.694, 1.06, 6.476], [-1.564, -1.055, 6.476], [-3.945, -1.035, 7.612], [-2.294, 3.178, 7.612], [-5.43, 1.244, 8.087], [-6.812, -3.35, 8.087], [-1.53, -1.082, 9.212], [-7.708, 1.101, 9.212], [-4.616, 0.005, 9.183], [-7.71, -2.17, 9.183], [-3.015, 1.014, 9.175], [-6.226, -0.996, 9.175], [-2.43, 3.291, 10.459], [-3.884, -1.201, 10.459], [-5.257, 1.106, 10.608], [-6.884, -3.141, 10.608], [-6.148, -1.074, 11.838], [-3.069, 1.118, 11.836], [-6.148, -4.35, 11.853], [-6.161, 2.195, 11.858], [-7.635, 1.014, 11.866], [-1.584, -0.989, 11.893], [-3.946, -1.079, 13.122], [-2.288, 3.206, 13.102], [-6.799, -3.296, 13.37], [-5.405, 1.207, 13.369], [-1.518, -1.046, 14.474], [-4.581, -0.025, 14.544], [-7.678, 1.095, 14.476], [-7.72, -2.131, 14.539], [-3.019, 1.035, 14.402], [-6.189, -1.013, 14.521], [-8.613, -0.956, 15.74], [-3.748, -1.269, 15.799], [-5.373, 2.115, 17.371], [-6.785, 4.486, 17.434], [-8.331, 2.205, 17.416], [-9.782, 0.113, 17.334], [-6.76, 0.006, 17.459], [-11.456, 2.123, 17.433], [-3.738, 2.227, 19.617], [-5.271, 4.381, 19.617], [-6.819, 2.21, 19.619], [-8.373, 0.024, 19.612], [-8.356, 4.397, 19.62], [-9.924, 2.192, 19.631], [-5.277, 2.208, 21.905], [-6.823, 4.392, 21.905], [-8.365, 2.208, 21.905], [-9.908, 0.023, 21.905], [-6.819, 0.023, 21.905], [-11.454, 2.208, 21.905], [-3.732, 2.208, 24.128], [-5.278, 4.392, 24.128], [-6.821, 2.208, 24.128], [-8.364, 0.023, 24.128], [-8.367, 4.392, 24.128], [-9.91, 2.208, 24.128]]}, "structure_relaxed_by_DFT": {"cell_angstrom": [[-3.093, 4.37, 0.0], [-6.174, -4.37, 0.0], [0.0, 0.0, 29.628]], "elements": ["O", "O", "La", "Al", "Al", "La", "O", "O", "O", "O", "O", "O", "La", "La", "Al", "Al", "O", "O", "O", "O", "O", "O", "La", "La", "Al", "Al", "O", "O", "O", "O", "O", "O", "La", "Al", "La", "Al", "O", "O", "O", "O", "Mo", "Mo", "Mo", "Mo", "Mo", "Mo", "Mo", "Mo", "Mo", "Mo", "Mo", "Mo", "Mo", "Mo", "Mo", "Mo", "Mo", "Mo", "Mo", "Mo", "Mo", "Mo", "Mo", "Mo"], "positions_angstrom": [[-5.192, 0.827, 5.5], [-7.125, -2.988, 5.5], [-6.18, -1.087, 6.442], [-6.291, -4.184, 6.59], [-6.043, 2.012, 6.59], [-3.085, 1.086, 6.442], [-7.694, 1.06, 6.476], [-1.564, -1.055, 6.476], [-3.945, -1.035, 7.612], [-2.294, 3.178, 7.612], [-5.43, 1.244, 8.087], [-6.812, -3.35, 8.087], [-1.53, -1.082, 9.212], [-7.708, 1.101, 9.212], [-4.616, 0.005, 9.183], [-7.71, -2.17, 9.183], [-3.015, 1.014, 9.175], [-6.226, -0.996, 9.175], [-2.43, 3.291, 10.459], [-3.884, -1.201, 10.459], [-5.257, 1.106, 10.608], [-6.884, -3.141, 10.608], [-6.152, -1.078, 11.85], [-3.068, 1.108, 11.856], [-6.148, -4.351, 11.864], [-6.157, 2.197, 11.867], [-7.628, 1.007, 11.843], [-1.591, -0.977, 11.863], [-3.951, -1.059, 13.095], [-2.291, 3.192, 13.085], [-6.788, -3.307, 13.363], [-5.402, 1.236, 13.366], [-1.513, -1.057, 14.525], [-4.579, -0.034, 14.506], [-7.679, 1.103, 14.522], [-7.724, -2.117, 14.495], [-3.012, 1.036, 14.397], [-6.195, -1.003, 14.478], [-8.571, -0.948, 15.746], [-3.799, -1.226, 15.8], [-5.38, 2.16, 17.458], [-6.825, 4.495, 17.44], [-8.32, 2.248, 17.499], [-9.798, 0.102, 17.422], [-6.806, -0.007, 17.515], [-11.448, 2.142, 17.433], [-3.738, 2.235, 19.668], [-5.276, 4.396, 19.668], [-6.821, 2.22, 19.694], [-8.366, 0.028, 19.678], [-8.358, 4.401, 19.672], [-9.926, 2.206, 19.687], [-5.278, 2.219, 21.936], [-6.824, 4.404, 21.936], [-8.366, 2.219, 21.936], [-9.909, 0.034, 21.936], [-6.82, 0.034, 21.936], [-11.455, 2.219, 21.936], [-3.733, 2.219, 24.159], [-5.28, 4.404, 24.159], [-6.822, 2.219, 24.159], [-8.365, 0.034, 24.159], [-8.368, 4.404, 24.159], [-9.911, 2.219, 24.159]]}, "notes_on_the_results": {"warnings": ["The ceramic's highest atom, from which the height is taken, is one O that stands 0.23 Å higher than the top of the bare face. It needn't have risen alone."]}, "run_times": ["search of a film's placings with PET-MAD (64 atoms): 58 s on 16 vCPUs (AMD EPYC).", "r²SCAN+rVV10 relaxation of a slab, 5 runs (24 to 64 atoms): 18 to 225 s each on 16 vCPUs (AMD EPYC, Intel Xeon).", "r²SCAN+rVV10 levels of a slab (64 atoms): 41 s on 16 vCPUs (AMD EPYC)."]}